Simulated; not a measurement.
{"formula": "La2Cu6P5", "space_group": "I4/mmm", "property": "relaxed structure and formation energy", "method": {"name": "r²SCAN", "program": "dft", "known_error": "On compounds other than oxides and halides in our tests, it missed measured formation enthalpies by 0.06 eV per atom and volumes by 1.6% on average. Its competing phases and elements may have used any of our builds. Put on one zero, their energies agreed within 0.13 meV per atom in nine of ten, but about one magnetic run in fifty ended in another state."}, "notes": ["A learned potential took the relaxation's first steps, and DFT finished it. No distortion of lower symmetry was looked for, except any that an order of spins or orbitals brings, so the crystal may be unstable against one.", "The hull is built from a list of measured and predicted phases of these elements, in the same method. Most of those were relaxed by a learned potential and then loosely by DFT, which in a few left the potential's cell as it was.", "In our tests the cohesive energies of 22 transition metals missed by 0.4 eV per atom on average, and a compound carries its elements' errors in proportion.", "The states at the Fermi level are averaged over about 0.1 eV.", "A label such as Cu1 counts that element's sites, in the structure's order.", "The formation energy is relative to double hcp La, fcc Cu and black P (measured enthalpies usually start from red P or else from white P, which lies higher).", "Our list of phases has no other structure of this formula, so none was compared."], "values": {"formation_energy_eV_per_atom": -0.666, "energy_above_hull_meV_per_atom": 10, "cohesive_energy_eV_per_atom": 4.37, "band_gap_eV": 0.0, "states_at_fermi_level_per_eV_per_atom": 0.36, "unenhanced_sommerfeld_coefficient_mJ_per_K2_per_mol_of_atoms": 0.84, "density_g_per_cm3": 6.39, "volume_Å3_per_atom": 16.28, "magnetic_order": "none", "dimensions_of_bonding": 3, "is_polar": false, "nearest_neighbours_Å": {"Cu–P": 2.33, "La–P": 3.12}, "neighbours": {"La": "8 P (4 at 3.12 and 4 at 3.15 Å), 8 Cu (4 at 3.42 and 4 at 3.44 Å) and 4 La at 3.88 Å [distorted LaP₈ cube]", "Cu1": "4 P at 2.35 Å, 4 Cu at 2.75 Å and 4 La at 3.42 Å [CuP₄ tetrahedron]", "Cu2": "4 P (2 at 2.33 and 2 at 2.37 Å), 5 Cu (1 at 2.73 and 4 at 2.75 Å) and 2 La at 3.44 Å [CuP₄ tetrahedron]", "P1": "8 Cu at 2.37 Å", "P2": "4 Cu at 2.35 Å and 4 La at 3.12 Å", "P3": "4 Cu at 2.33 Å and 4 La at 3.15 Å"}, "lowest_mixture_of_other_formulas": [{"formula": "La5Cu19P12", "space_group": "Cm", "share_of_atoms": 0.746, "formation_energy_eV_per_atom": -0.617, "structure_is_by_analogy": true}, {"formula": "LaCuP2", "space_group": "Pnma", "share_of_atoms": 0.201, "formation_energy_eV_per_atom": -1.028, "structure_is_by_analogy": true}, {"formula": "CuP2", "space_group": "P2_1/c", "share_of_atoms": 0.053, "formation_energy_eV_per_atom": -0.169, "structure_is_from": "the Materials Project"}], "energy_above_that_mixture_meV_per_atom": 10}, "structure": {"cell": {"a": 3.883, "c": 28.071}, "sites": [["La", "4e", 0, 0, 0.1496], ["Cu", "4d", 0, 0.5, 0.25], ["Cu", "8g", 0, 0.5, 0.0486], ["P", "2a", 0, 0, 0], ["P", "4e", 0, 0, 0.2973], ["P", "4e", 0, 0, 0.4057]], "relaxed_in": "r²SCAN", "before_relaxation": {"source": "a calculated one, made by putting other elements into a structure from the Materials Project or the Crystallography Open Database and relaxing it with the learned potential PET-OMat", "space_group": "I4/mmm", "cell": {"a": 3.899, "c": 27.849}, "sites": [["La", "4e", 0, 0, 0.1493], ["Cu", "4d", 0, 0.5, 0.25], ["Cu", "8g", 0, 0.5, 0.0492], ["P", "2a", 0, 0, 0], ["P", "4e", 0, 0, 0.2986], ["P", "4e", 0, 0, 0.4028]]}}, "notes_on_the_results": {"notes": ["Through its 8 P, La shares faces with 4 La, edges with 4 La and 8 Cu, and corners with 16 Cu. Through its 4 P, Cu1 shares edges with 4 La and 4 Cu, and corners with 8 La and 4 Cu (Cu–P–Cu 111°). Through its 4 P, Cu2 shares edges with 2 La and 5 Cu, and corners with 4 La and 10 Cu (Cu–P–Cu 109 to 180°).", "No lower state came from starting with parallel spins."]}, "run_times": {"relaxation_and_ground_state": ["The learned potential PET-MAD, first guess at the structure, which DFT may not use (13 atoms): 18 s on 4 vCPUs (AMD EPYC).", "r²SCAN single point, 5 runs (13 atoms): from 12 s (243 k-points, light settings) to 26 s (484 k-points) on 4 vCPUs, summing to 94 s.", "r²SCAN relaxation (13 atoms, 200 k-points, 5 steps): 19 s on 4 vCPUs (Intel Xeon 6975P-C).", "r²SCAN single point with band energies (13 atoms, 200 k-points, bands at 119 k-points): 47 s on 4 vCPUs (Intel Xeon Platinum 8488C).", "Together these used 12 vCPU-minutes."]}}